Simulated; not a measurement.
{"formula": "Cu2ZnGeSe4", "space_group": "I-42m", "property": "relaxed structure and ground state", "method": {"name": "PBE0", "program": "dft", "in_general": "The crystal is relaxed with density functional theory in a plane-wave PAW code, using PBE0, a hybrid functional with a quarter of exact exchange, with spin. DFT starts from a learned potential's guess (PET-MAD or PET-OMat) where that lies near the starting structure, and from the starting structure too where the guess goes far. A few collinear magnetic orders are tried wherever a moment survives, and the relaxation keeps the starting symmetry unless such an order lowers it. All this is at 0 K, for perfectly ordered crystals, without zero-point energy, spin–orbit coupling, a Hubbard U or long-range dispersion forces. Here r²SCAN relaxes each crystal first and searches its magnetic orders. PBE0 then relaxes it again on a coarser k-mesh, and its energy is corrected to the usual mesh by the change that r²SCAN shows between the two. In HSE06, where we tested it, that leaves an error of about 2 meV per atom in an insulator, and up to 20 in a metal. Where both functionals give a crystal no moments and a gap of over 0.15 eV, and r²SCAN shows that the coarser mesh displaces its structure, that is corrected in the same way."}, "values": {"volume_Å3_per_atom": 22.05, "density_g_per_cm3": 5.47, "formation_energy_eV_per_atom": -0.498, "band_gap_eV": 1.51, "least_direct_gap_eV": 1.51, "magnetic_order": "none"}, "structure": {"cell": {"a": 5.589, "c": 11.293}, "sites": [["Cu", "4d", 0, 0.5, 0.25], ["Zn", "2a", 0, 0, 0], ["Ge", "2b", 0, 0, 0.5], ["Se", "8i", 0.2422, 0.2422, 0.3733]], "relaxed_in": "PBE0", "starting_structure": "a calculated one from the Materials Project", "before_relaxation": {"space_group": "I-42m", "cell": {"a": 5.653, "c": 11.291}, "sites": [["Cu", "4d", 0, 0.5, 0.25], ["Zn", "2a", 0, 0, 0], ["Ge", "2b", 0, 0, 0.5], ["Se", "8i", 0.2456, 0.2456, 0.3699]]}}, "notes_on_the_results": {"notes": ["Relaxed Cu₂ZnGeSe₄: space group I-42m, 8 atoms in the primitive cell, 22.05 Å³ per atom, 5.47 g/cm³", "Neighbours: Cu has 4 Se at 2.42 Å [CuSe₄ tetrahedron]. Zn has 4 Se at 2.49 Å [ZnSe₄ tetrahedron]. Ge has 4 Se at 2.39 Å [GeSe₄ tetrahedron]. Se has 1 Ge at 2.39 Å, 2 Cu at 2.42 Å and 1 Zn at 2.49 Å. The shortest Cu–Cu distance is 3.95 Å, Zn–Ge 3.95 Å, Cu–Zn 3.97 Å and Cu–Ge 3.97 Å.", "Formation energy: −0.498 eV per atom, from fcc Cu (space group Fm-3m), hcp Zn (space group P6_3/mmc), Ge (space group Fd-3m) and trigonal Se (space group P3_121).", "Magnetism: no moments. No lower state with moments came from a search in r²SCAN, or from a start with high spins in PBE0.", "r²SCAN had relaxed the crystal to 21.77 Å³ per atom.", "Band gap (PBE0): 1.51 eV, direct, at Γ. On this structure r²SCAN's gap is 0.15 eV, and direct."]}, "run_times": {"this_calculation": ["r²SCAN single point, 7 runs (8 atoms): from 7 s (200 k-points, light settings) to 19 s (600 k-points) on 4 vCPUs, summing to 88 s.", "r²SCAN relaxation (8 atoms, 245 k-points, 4 steps): 13 s on 4 vCPUs (AMD EPYC).", "PBE0 single point, 3 runs (8 atoms, 75 k-points): from 15 s to 93 s (spin-polarised) on 16 vCPUs (AMD EPYC), summing to 2.4 min.", "PBE0 single point, 2 runs (8 atoms, 75 k-points): 1.7 min and 4.1 min (spin-polarised) on 16 vCPUs.", "PBEsol+U single point (8 atoms, 16 k-points, spin-polarised): 7 s on 4 vCPUs (Intel Xeon 6975P-C).", "PBE0 relaxation (8 atoms, 75 k-points, 5 steps): 54 s on 16 vCPUs (AMD EPYC).", "r²SCAN single point with band energies, 3 runs (8 atoms, 147 k-points): from 8 s (bands at 3 k-points) to 16 s (bands at 70 k-points) on 4 vCPUs (AMD EPYC), summing to 33 s.", "PBE0 single point with band energies (8 atoms, 75 k-points, bands at 1 k-point): 35 s on 16 vCPUs (AMD EPYC).", "Together these used 2.7 vCPU-hours."]}}